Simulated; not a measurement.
{"formula": "Co4Ge5", "space_group": "P2_1/m", "property": "Bader charges", "method": {"name": "r²SCAN, with Bader's analysis of the density", "program": "our DFT code", "known_error": "In our tests on over 100 crystals, our DFT code's and VASP's mean charges of an element differed by 0.01 e in the median, and by about 0.3 e at most, in perchlorates, where our DFT code's match a calculation with all the electrons."}, "notes": ["Sites are numbered by element in the order of the structure's list, and are given only where an element's atoms differ by 0.05 e or more.", "A Bader charge is not an oxidation state: in a salt it's usually smaller, and in an alloy it also counts how the atoms share the space.", "Our own script averages the atoms' charges, and gives any maximum of the density on a bond between two like atoms of a non-metal or metalloid to those atoms.", "Electrons between the atoms, as in an electride, count as an atom's unless the density has a maximum there.", "The remaining notes are on the crystal's structure and ground state.", "r²SCAN puts the magnetic metals Cr, Fe and Co too low in energy beside many of their compounds, so one that has been made can seem unstable, most of all where that element is among its competing phases."], "structure": {"cell": {"a": 5.782, "b": 3.503, "c": 12.102, "beta": 100.59}, "sites": [["Co", "2e", 0.1096, 0.25, 0.2748], ["Co", "2e", 0.2035, 0.25, 0.0535], ["Co", "2e", 0.2683, 0.25, 0.7253], ["Co", "2e", 0.2992, 0.25, 0.5002], ["Ge", "2e", 0.0112, 0.25, 0.8601], ["Ge", "2e", 0.474, 0.25, 0.2297], ["Ge", "2e", 0.4874, 0.25, 0.9212], ["Ge", "2e", 0.6495, 0.25, 0.6263], ["Ge", "2e", 0.8864, 0.25, 0.416]], "relaxed_in": "r²SCAN", "starting_structure": "a guess, made by putting other elements into a known structure and scaling its cell"}, "values": {"mean_charges_e": {"Co": -0.14, "Ge": 0.11}, "charges_of_unlike_sites_e": {"Co1": -0.17, "Co2": -0.09, "Co3": -0.14, "Co4": -0.16, "Ge1": 0.03, "Ge2": 0.19, "Ge3": 0.09, "Ge4": 0.14, "Ge5": 0.13}, "mean_basin_volumes_Å3": {"Co": 11.9, "Ge": 14.5}}, "ground_state": {"method": "r²SCAN", "program": "our DFT code", "energy_above_hull_meV_per_atom": 81, "magnetic_order": "none"}, "notes_on_the_results": {"notes": ["The remaining notes are on the crystal's structure and ground state.", "Another structure of this formula, one built by analogy with a form of Ir₄Ge₅, in space group P-4c2, lies 8 meV per atom below the crystal."]}, "run_times": {"this_property": ["Our DFT code, r²SCAN single point with Bader charges (18 atoms, 378 k-points): 40 s on 16 vCPUs (AMD EPYC)."]}}